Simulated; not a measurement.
{"material": "amorphous SiO₂/largely crystalline HfO₂ with an oxide layer of 75% Ti and 25% Lu", "family": "dipole layers between amorphous silica and largely crystalline hafnia", "design": {"dopant": "Ti", "codopant": "Lu", "share": 25}, "added_cations_1e14_per_cm2": {"Lu": 1.81, "Ti": 5.44}, "method": "Learned potentials made this structure. NEP89 quenched the two films, and PET-MAD relaxed them, and then, with every mass set to 25 u, melted the middle of the stack at 5000 K, held it at 3200 K for 4.5 ps, cooled it to 1400 K in 9 ps and then to 100 K, and relaxed it. r²SCAN at 500 eV (PAW, Γ point, dipole correction) then relaxed it for up to 12 steps, towards 0.12 eV/Å. Atoms tagged 0 stayed where the potentials put them, and those tagged 2 moved as one body. The undoped stacks' and crystalline oxides' values were calculated beforehand in the DFT code, with the same PAW files. A threshold shift is the vacuum step of a blank, which is the same stack with a layer of HfO₂, less this stack's.", "check_against_measurements": "This method missed its check: for six elements, differences between mean shifts were 0.32 V off, where 0.25 was allowed and predicting no change gives 0.44. That supports a large change's direction, and not its size. The other quantities are unchecked. No measured shift was compared for Lu. Measured with Ti alone, in other stacks: about +0.25 V for 1 nm of its oxide (Maeng et al., Applied Physics Letters 96, 082905, 2010).", "limits": "There is no silicon channel, gate metal or fixed charge, and the layer was put at the interface by hand. The potentials have no explicit long-range electrostatics. PET-MAD's energies favour large dipoles more than r²SCAN's do, so it probably exaggerates differences between layers. The slab's free faces can set its gap. The melt's height is fixed by an assumed volume for each oxide, which the added thickness mostly repeats.", "note": "This is one small glass. Its step scatters from glass to glass by 0.6 to 1.2 V, depending on the layer, so only the mean of many is a prediction. A state's shares are as the DFT code divides it among the atoms, and another division would give other shares.", "zero_of_the_shifts": "The blank only adds HfO₂ to HfO₂, which should shift nothing, yet its vacuum step lies 0.26 ± 0.05 V from that of the stack with no layer, for an unknown cause. So the zero of these shifts is unsure by about that much, and those from the blank were mostly more negative than the measured ones. This layer's mean shift is negative from the blank and positive from the stack with no layer, so the calculation doesn't show which way it moves a threshold.", "threshold_shift_of_all_cells_V": {"mean": -0.099, "standard_error": 0.064, "cells": 126, "mean_from_the_stack_with_no_layer": 0.167}, "r2SCAN": {"vacuum_step_hafnia_less_silica_eV": -1.429, "slab_gap_eV": 3.536, "highest_filled_state_shares": {"O": 0.96, "Si": 0.0, "Hf": 0.04, "Ti": 0.0, "Lu": 0.0}, "lowest_empty_state_shares": {"O": 0.2, "Si": 0.0, "Hf": 0.06, "Ti": 0.73, "Lu": 0.01}, "threshold_shift_V": 0.258, "largest_force_left_eV_per_angstrom": 0.084, "dopants": {"Lu": {"effective_coordination_number": 5.02, "oxygen_bond_angstrom": 2.192, "share_of_its_oxygens_on_Si": 0.56, "share_of_its_oxygens_on_Hf": 0.33}, "Ti": {"effective_coordination_number": 4.23, "oxygen_bond_angstrom": 1.87, "share_of_its_oxygens_on_Si": 0.08, "share_of_its_oxygens_on_Hf": 0.75}}, "Si_O_Si_bridges": 45, "oxygens_on_one_Si": 6, "O_O_bonds": 0}, "structure_from_the_learned_potentials": {"cell_angstrom": [10.5, 10.5, 29.0], "elements": "O O O O O Si Si O O O O O O O Si O O Si O O O Si Si Si Si O O Si O O O Si O Si O O O O O O O Si O O O Si O Si O O Si Si O O Si O Si O O Si Si O O O Si O Si O O Si O Si Hf Hf Hf Hf Hf O O O O Hf O O Hf O Hf Hf Hf O O O O Hf O Hf O O O O O O O O O O O O O O O Hf Hf O Hf O Hf O O O Hf O Hf O O O O Hf O Hf O Hf Hf Hf O O O O O O O O O Hf O O O Ti O O Lu O Ti O O Ti Lu O Ti O O O O O Ti O Ti", "tags": "11101111001111100001111010001011000001101101100001000001001011000110000121212121212221212211122211122221221121121221221211112211111121221221221111111111111111111111111", "positions_angstrom": [[2.627, 8.314, 13.075], [2.273, 7.527, 10.486], [2.4, 4.601, 9.991], [6.349, 4.383, 5.834], [6.969, 8.935, 9.406], [3.054, 7.309, 11.922], [2.343, 4.449, 11.586], [4.654, 7.276, 11.503], [3.03, 7.819, 6.186], [0.044, 4.913, 8.564], [0.032, 0.323, 10.006], [8.741, 4.319, 12.479], [7.919, 9.946, 11.781], [6.045, 5.07, 11.681], [5.244, 1.387, 13.596], [4.617, 9.996, 6.355], [5.6, 1.878, 5.84], [1.66, 4.864, 8.621], [2.139, 3.711, 7.588], [2.57, 5.818, 12.384], [7.37, 7.378, 11.49], [5.358, 3.591, 11.682], [2.473, 8.79, 9.504], [7.954, 4.515, 6.098], [6.025, 6.572, 11.004], [3.749, 8.804, 8.535], [10.024, 2.492, 7.52], [2.183, 3.877, 5.968], [5.862, 2.907, 10.3], [4.959, 3.397, 7.914], [0.194, 10.152, 12.676], [9.772, 3.478, 11.595], [3.728, 3.622, 5.538], [8.817, 10.15, 6.234], [9.662, 0.844, 5.503], [1.021, 2.878, 5.372], [1.15, 9.013, 8.533], [3.725, 3.599, 11.897], [6.221, 6.483, 9.378], [2.187, 6.271, 8.026], [0.812, 3.961, 11.867], [3.269, 0.878, 11.119], [5.723, 0.973, 8.313], [9.402, 8.521, 10.018], [2.813, 9.938, 10.584], [6.803, 7.678, 8.385], [1.872, 5.429, 5.559], [10.202, 9.527, 9.017], [5.679, 7.827, 7.216], [4.377, 0.767, 12.321], [5.149, 3.364, 6.286], [10.038, 2.383, 5.892], [9.385, 9.998, 7.736], [8.171, 4.303, 7.714], [5.798, 0.552, 6.731], [3.709, 1.71, 9.791], [9.48, 3.697, 8.462], [8.848, 3.365, 5.352], [9.774, 1.882, 12.071], [4.233, 8.568, 7.021], [7.931, 8.751, 10.74], [9.294, 3.329, 10.032], [7.244, 10.468, 6.351], [8.555, 5.945, 5.582], [9.135, 7.288, 6.301], [1.848, 1.476, 11.65], [5.056, 2.247, 9.063], [8.223, 7.359, 7.66], [0.26, 7.228, 6.479], [1.817, 6.752, 6.514], [8.934, 8.699, 5.5], [0.398, 0.746, 11.523], [0.919, 1.322, 23.212], [4.909, 4.98, 19.285], [3.513, 3.072, 22.127], [1.767, 5.06, 19.673], [8.762, 6.572, 22.104], [6.018, 8.944, 18.286], [2.397, 4.82, 21.831], [3.503, 6.444, 20.08], [7.642, 4.822, 21.819], [2.312, 6.536, 16.86], [4.884, 3.076, 23.6], [7.326, 10.066, 23.637], [6.178, 1.32, 23.223], [8.034, 0.241, 17.009], [3.514, 6.573, 22.124], [6.159, 9.881, 16.31], [8.76, 10.071, 22.103], [2.07, 3.069, 23.648], [6.458, 0.523, 14.328], [3.806, 3.275, 20.0], [6.782, 4.338, 19.077], [6.179, 4.821, 23.22], [10.128, 3.071, 23.579], [0.923, 4.819, 23.214], [1.424, 10.237, 16.23], [4.227, 1.833, 14.781], [8.407, 5.612, 17.377], [4.923, 1.328, 21.641], [4.924, 8.322, 21.64], [7.327, 6.572, 23.635], [2.069, 6.572, 23.64], [8.879, 9.948, 19.89], [7.643, 8.321, 21.816], [10.17, 1.325, 21.622], [10.307, 1.292, 17.91], [8.738, 2.846, 20.086], [10.171, 8.326, 21.624], [7.35, 4.037, 15.044], [0.936, 6.695, 19.129], [6.18, 8.319, 23.219], [0.188, 3.06, 16.899], [7.327, 3.073, 23.637], [0.922, 8.323, 23.211], [5.807, 5.881, 17.168], [3.512, 10.075, 22.123], [4.883, 10.075, 23.595], [5.932, 6.76, 19.594], [2.068, 10.072, 23.644], [10.161, 8.322, 19.463], [1.125, 9.545, 18.955], [4.565, 1.419, 19.354], [3.659, 6.322, 15.555], [10.129, 6.573, 23.578], [4.883, 6.573, 23.6], [8.739, 6.612, 19.89], [7.281, 7.262, 18.094], [6.463, 1.337, 19.05], [4.532, 8.242, 19.451], [3.839, 10.094, 19.934], [8.857, 4.609, 19.23], [8.76, 3.072, 22.104], [8.428, 1.188, 18.922], [2.395, 1.324, 21.829], [10.171, 4.82, 21.626], [2.762, 1.378, 18.229], [2.398, 8.325, 21.83], [4.921, 4.826, 21.641], [9.274, 8.002, 17.664], [10.127, 10.077, 23.577], [7.642, 1.321, 21.825], [0.86, 7.572, 15.83], [6.825, 4.045, 16.949], [9.03, 6.242, 14.655], [9.518, 9.632, 14.908], [4.98, 3.143, 17.387], [9.834, 0.258, 16.329], [6.262, 6.319, 14.042], [4.87, 8.769, 15.251], [1.184, 9.12, 14.318], [3.022, 5.055, 18.131], [7.745, 5.249, 13.795], [4.565, 0.394, 17.112], [3.194, 8.206, 17.839], [9.793, 6.6, 16.234], [8.615, 0.414, 13.44], [7.015, 7.96, 16.203], [3.672, 2.103, 16.511], [8.545, 3.145, 17.568], [5.958, 2.716, 12.916], [0.476, 5.206, 16.541], [2.045, 2.861, 16.268], [0.333, 3.959, 18.85], [5.388, 7.058, 15.436], [9.866, 1.792, 15.396], [2.36, 10.088, 17.814]]}, "structure_after_r2SCAN": {"cell_angstrom": [10.5, 10.5, 29.0], "elements": "O O O O O Si Si O O O O O O O Si O O Si O O O Si Si Si Si O O Si O O O Si O Si O O O O O O O Si O O O Si O Si O O Si Si O O Si O Si O O Si Si O O O Si O Si O O Si O Si Hf Hf Hf Hf Hf O O O O Hf O O Hf O Hf Hf Hf O O O O Hf O Hf O O O O O O O O O O O O O O O Hf Hf O Hf O Hf O O O Hf O Hf O O O O Hf O Hf O Hf Hf Hf O O O O O O O O O Hf O O O Ti O O Lu O Ti O O Ti Lu O Ti O O O O O Ti O Ti", "tags": "11101111001111100001111010001011000001101101100001000001001011000110000121212121212221212211122211122221221121121221221211112211111121221221221111111111111111111111111", "positions_angstrom": [[2.65, 8.319, 12.993], [2.261, 7.5, 10.448], [2.413, 4.59, 9.981], [6.349, 4.383, 5.834], [6.957, 8.933, 9.396], [3.059, 7.283, 11.867], [2.341, 4.438, 11.574], [4.648, 7.246, 11.43], [3.03, 7.819, 6.186], [0.044, 4.913, 8.564], [0.013, 0.358, 9.956], [8.724, 4.365, 12.369], [7.872, 9.958, 11.725], [6.077, 5.049, 11.664], [5.201, 1.341, 13.491], [4.617, 9.996, 6.355], [5.6, 1.878, 5.84], [1.66, 4.864, 8.621], [2.139, 3.711, 7.588], [2.569, 5.812, 12.361], [7.38, 7.355, 11.457], [5.353, 3.577, 11.656], [2.464, 8.773, 9.484], [7.954, 4.515, 6.098], [6.029, 6.555, 10.968], [3.749, 8.804, 8.535], [10.024, 2.492, 7.52], [2.183, 3.877, 5.968], [5.848, 2.895, 10.28], [4.959, 3.397, 7.914], [0.163, 10.162, 12.584], [9.77, 3.492, 11.556], [3.728, 3.622, 5.538], [8.817, 10.15, 6.234], [9.662, 0.844, 5.503], [1.021, 2.878, 5.372], [1.15, 9.013, 8.533], [3.73, 3.597, 11.884], [6.232, 6.46, 9.352], [2.187, 6.271, 8.026], [0.804, 3.972, 11.846], [3.237, 0.874, 11.047], [5.723, 0.973, 8.313], [9.408, 8.52, 10.023], [2.759, 9.934, 10.554], [6.803, 7.678, 8.385], [1.872, 5.429, 5.559], [10.202, 9.527, 9.017], [5.679, 7.827, 7.216], [4.368, 0.722, 12.213], [5.149, 3.364, 6.286], [10.038, 2.383, 5.892], [9.385, 9.998, 7.736], [8.171, 4.303, 7.714], [5.798, 0.552, 6.731], [3.673, 1.715, 9.729], [9.48, 3.697, 8.462], [8.848, 3.365, 5.352], [9.769, 1.903, 12.038], [4.233, 8.568, 7.021], [7.927, 8.746, 10.718], [9.292, 3.299, 10.008], [7.244, 10.468, 6.351], [8.555, 5.945, 5.582], [9.135, 7.288, 6.301], [1.837, 1.502, 11.597], [5.043, 2.242, 9.045], [8.223, 7.359, 7.66], [0.26, 7.228, 6.479], [1.817, 6.752, 6.514], [8.934, 8.699, 5.5], [0.385, 0.778, 11.466], [0.753, 1.225, 22.928], [4.756, 4.866, 19.001], [3.347, 2.976, 21.843], [1.621, 4.958, 19.394], [8.596, 6.475, 21.82], [5.885, 8.896, 18.108], [2.231, 4.724, 21.548], [3.337, 6.338, 19.797], [7.476, 4.726, 21.535], [2.18, 6.47, 16.606], [4.718, 2.98, 23.317], [7.16, 9.97, 23.353], [6.012, 1.224, 22.939], [7.934, 0.158, 16.821], [3.348, 6.477, 21.84], [6.028, 9.859, 16.148], [8.594, 9.975, 21.819], [1.905, 2.973, 23.364], [6.394, 0.483, 14.244], [3.648, 3.185, 19.727], [6.654, 4.307, 18.782], [6.013, 4.725, 22.937], [9.962, 2.975, 23.295], [0.757, 4.723, 22.93], [1.346, 10.199, 16.042], [4.147, 1.776, 14.637], [8.267, 5.578, 17.109], [4.758, 1.232, 21.358], [4.758, 8.226, 21.356], [7.161, 6.476, 23.351], [1.903, 6.476, 23.357], [8.722, 9.852, 19.622], [7.477, 8.225, 21.532], [10.005, 1.229, 21.338], [10.181, 1.26, 17.688], [8.594, 2.797, 19.806], [10.005, 8.229, 21.34], [7.253, 4.118, 14.785], [0.786, 6.6, 18.84], [6.014, 8.223, 22.935], [0.017, 3.007, 16.609], [7.161, 2.976, 23.353], [0.757, 8.226, 22.928], [5.686, 5.857, 16.883], [3.346, 9.978, 21.84], [4.717, 9.978, 23.312], [5.756, 6.666, 19.318], [1.902, 9.976, 23.361], [10.026, 8.238, 19.198], [0.975, 9.478, 18.717], [4.436, 1.326, 19.084], [3.535, 6.281, 15.311], [9.964, 6.476, 23.294], [4.717, 6.477, 23.316], [8.579, 6.548, 19.62], [7.126, 7.207, 17.862], [6.341, 1.322, 18.79], [4.372, 8.148, 19.193], [3.651, 10.009, 19.644], [8.719, 4.554, 18.949], [8.594, 2.976, 21.82], [8.304, 1.118, 18.698], [2.229, 1.228, 21.545], [10.005, 4.724, 21.342], [2.59, 1.366, 17.996], [2.232, 8.229, 21.547], [4.755, 4.73, 21.357], [9.149, 7.957, 17.409], [9.961, 9.981, 23.294], [7.476, 1.225, 21.542], [0.747, 7.515, 15.622], [6.691, 4.026, 16.673], [8.884, 6.359, 14.393], [9.436, 9.527, 14.756], [4.82, 3.156, 17.163], [9.725, 0.151, 16.17], [6.131, 6.426, 13.823], [4.708, 8.802, 15.109], [1.12, 9.072, 14.165], [2.85, 4.959, 17.842], [7.621, 5.344, 13.553], [4.437, 0.387, 16.997], [3.055, 8.125, 17.586], [9.651, 6.568, 15.991], [8.589, 0.438, 13.379], [6.873, 7.97, 16.0], [3.494, 2.094, 16.323], [8.4, 3.101, 17.276], [5.949, 2.665, 12.86], [0.302, 5.129, 16.23], [1.881, 2.81, 15.97], [0.185, 3.896, 18.542], [5.241, 7.075, 15.225], [9.714, 1.665, 15.159], [2.256, 10.044, 17.628]]}, "run_times": ["melt and quench of 2 cells with the learned potential PET-MAD, 64 runs (167 atoms): 2,076 to 5,847 s each on 4 vCPUs (AMD EPYC, Intel Xeon).", "r²SCAN relaxation, 128 runs (167 atoms): 122 to 1,165 s each on 16 vCPUs (AMD EPYC, Intel Xeon).", "HSE06 single point, 4 runs (167 atoms): 754 to 1,381 s each on 16 vCPUs (Intel Xeon)."]}